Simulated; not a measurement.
{"property": "XPS core-level shifts at a defect", "host": "α-quartz SiO₂", "formula": "SiO2", "space_group": "P3_221", "defect": "an interstitial F", "symbol": "F_i(+1)", "charge": 1, "series": ["Core-level shifts of the host's atoms around an interstitial guest in α-quartz SiO₂"], "method": "Every value is calculated by DFT, and not measured, in the plane-wave PAW program VASP 6.6.1. The cell has 144 sites, on a lattice from r²SCAN in our DFT code, with one mean-value k-point, a cutoff of 410 eV and the PAW files F, O and Si_GW. The start is the lowest state of this charge in an earlier search of many sites, shapes and spins, in r²SCAN and HSE06. Its relaxation is in the meta-GGA r²SCAN, as a closed shell. That state's bonds, charges and core levels are used to choose at most three atoms, within 5.5 Å of the defect. On that structure, r²SCAN, the screened hybrid HSE06 and the GGA PBEsol give each one's binding energy as the difference of two total energies (ΔSCF), without and with a whole core hole. Its electron leaves the cell, the valence electrons relax, and the atoms and the other core electrons are held. The hole has no spin, and there is no spin–orbit coupling. Such an energy holds a constant of the PAW file, so only its shift is given, from a reference in the same supercell. Our own code aligns each cell with the perfect one by its far atoms' core levels, and takes out the potential of a charged defect's images, as Kumagai and Oba's point charges (Phys. Rev. B 89, 195205) in the crystal's calculated static permittivity. Bader charges are from critic2, with the smooth valence density summed in the whole density's basins, so they can differ from all-electron ones. The warm-ups start from neutral atoms' density, which in a charged cell draws a harmless warning from VASP's mixer (BRMIX).", "definitions": "A positive shift is to a higher binding energy. It's that between two peaks of one sample, with one Fermi level, in the limit of few defects. A defect that moves the Fermi level also moves all the peaks together, which isn't counted. A charged defect's own potential is counted, with no screening by free carriers or by a nearby defect of the other sign. The initial-state part is from the Kohn–Sham core level in the ground state, and the screening part is the rest, which is negative where the electrons screen the hole better than at the reference. The final state is the one that an SCF with a closed shell reached, and there are no satellites, widths or intensities. Few atoms lie beside a dilute defect, so a shift doesn't show that its peak could be seen. A small v is a vacancy.", "lab_check": "This method missed its lab check, whose mark was a mean miss of 25%. On 36 shifts of a host's atom with one or two known bonds changed, r²SCAN's mean miss was 0.63 eV, or 56% of the measured shifts' mean size (59% in HSE06 and 52% in PBEsol). Of the 34 that were measured at 0.3 eV or more, it gave 33 the right sign and 1 almost no shift, but it gave the smaller shift of Si–H in silicon the wrong sign. All are lines of O, C, Si, Ge or As, so no metal's line was checked, and none was measured at a lone defect in a bulk crystal. They are of the same bond at a surface, at an interface or in a film, where its strain, screening and charge differ. Our shift was too large in 13 of the 14 where our defect was charged (mostly O–H), and too small in 15 of the 22 where it was neutral. On 6 shifts between two forms of a guest, mostly in heavily doped or implanted samples, r²SCAN's mean miss was 2.55 eV (89%), with every sign right. Most of that miss is from two shifts in SiO₂ between forms of opposite charge, which it made about 2.5 times too large.", "known_error": "In our tests in r²SCAN, a cell about twice as large moved 35 shifts at 16 charged defects by a mean 0.02 eV (1.5% of their mean size) and at most 0.08, and 12 shifts at 6 neutral ones by a mean 0.04 eV (6%) and at most 0.15, at a deep defect in silicon. A cutoff of 600 eV with harder PAW files for the light elements moved 20 shifts by a mean 0.01 eV (0.7%). Like atoms' core levels in the perfect cells differ by up to 0.04 eV, and mostly by under 0.01, so a shift of under 0.1 eV means little. Searching 61 defects again, with three times the random moves, found a lower state at 7 of their 183 stable charges (4%).", "notes": ["In the search for starts, the same atoms had a lower state as another defect, so this one is metastable.", "In our tests on a few gas molecules, the frozen core of this PAW file for Si made Si 2p shifts about 10% larger than all-electron ΔSCF's in PySCF with bonds to F or Cl, and about 20% with bonds to O."], "lines": [{"line": "F 1s", "atom": "F1", "which": "the defect's own F", "neighbours_in_r²SCAN": "1 O at 1.47 Å", "Bader_charge_in_r²SCAN_e": -0.15, "against": "the line of F_O(+1) in the same crystal", "no_value": {"r²SCAN": "With the core hole, a level was partly filled."}}, {"line": "O 1s", "atom": "O2", "which": "the O whose bonds the defect changes most, or one of several such, which is on or near a site of its own, 1.5 Å from the nearest part of the defect", "neighbours_in_r²SCAN": "1 F at 1.47 Å and 2 Si at 1.79 Å", "Bader_charge_in_r²SCAN_e": -0.81, "against": "the line of O in the perfect crystal", "no_value": {"r²SCAN": "With the core hole, the electrons didn't pass our tests of convergence."}}, {"line": "Si 2p", "atom": "Si4", "which": "of the Si at and around the defect, the one with the largest initial-state shift, which is on or near a site of its own, 2.6 Å from the nearest part of the defect", "neighbours_in_r²SCAN": "4 O at 1.58 to 1.79 Å", "Bader_charge_in_r²SCAN_e": 3.22, "against": "the line of Si in the perfect crystal", "shift_eV": {"r²SCAN": 1.83, "HSE06": 1.92, "PBEsol": 1.73}, "agreement_between_methods": "The three methods agree on the sign. They span 0.19 eV, or 10% of their mean size.", "parts_in_r²SCAN_eV": {"initial_state": 1.91, "screening": -0.08}, "alignment_and_images_included_in_r²SCAN_eV": 0.74, "reference_sites_in_r²SCAN": [{"neighbours": "4 O at 1.61 to 1.62 Å", "Bader_charge_e": 3.23}], "shift_in_r²SCAN_in_a_cell_of_288_sites_eV": 1.81}], "structure_in_r²SCAN": {"shape": "One F lies between the sites, with 1 O at 1.47 Å.", "largest_force_eV_per_Å": 0.03, "triplet_above_the_closed_shell_at_this_structure_and_k_point_eV": 2.75, "nearest_and_most_shifted_atoms": {"columns": "atom, x, y and z (Å from the defect's middle), Bader charge (e), and initial-state shift (eV; F 1s, O 1s and Si 2p) from its own site in the perfect crystal, or for one of the defect's own atoms from its reference", "rows": ["F1 0.000 0.000 0.000 -0.15 +0.03", "O2 1.345 0.126 0.568 -0.81 +5.61", "O3 -1.907 -0.250 -1.417 -1.57 +0.92", "Si4 1.195 1.512 1.683 +3.22 +1.91", "Si5 2.378 -1.041 -0.305 +3.21 +1.86", "O6 -1.941 -1.541 0.892 -1.61 +0.66", "O7 1.351 -2.100 -0.878 -1.60 +1.39", "Si8 -1.347 1.113 -2.092 +3.23 +0.77", "O9 -1.294 2.255 -0.945 -1.61 +0.73", "O10 0.139 0.841 -2.669 -1.61 +0.72", "O11 0.677 2.695 0.778 -1.61 +1.43", "O12 0.181 0.955 2.766 -1.60 +1.40", "Si13 -2.865 -0.895 -0.267 +3.23 +0.72", "O14 0.140 -2.604 2.129 -1.62 +0.72", "Si15 -0.330 3.380 -0.321 +3.24 +0.90", "O16 3.143 -0.232 -1.420 -1.60 +1.38", "O17 3.267 -1.501 0.922 -1.59 +1.40", "O18 2.701 1.605 2.160 -1.59 +1.57"]}, "references": {"F_O(+1)": "One F lies on a 2-fold site of O, with 2 Si at 1.74 to 1.77 Å."}, "primitive_cell_Å": ["4.9192 0.0000 0.0000", "-2.4596 4.2602 0.0000", "0.0000 0.0000 5.4160"], "supercell_matrix": [[-2, 1, 0], [-2, -3, 0], [2, 1, 2]], "nearest_image_Å": 13}, "run_times": ["r²SCAN relaxation in VASP, with core levels and a triplet's single point, 2 runs (144 to 145 atoms): 1,133 to 1,418 s each on 16 vCPUs (AMD EPYC, Intel Xeon).", "r²SCAN relaxation of the perfect cell in VASP, with core levels and Bader charges (144 atoms): 271 s on 16 vCPUs (Intel Xeon).", "r²SCAN single point in VASP, and its Bader charges in critic2, 3 runs (144 to 145 atoms): 190 to 199 s each on 16 vCPUs (AMD EPYC).", "r²SCAN single points without a core hole and with each, in VASP, from a semilocal warm-up, 4 runs (144 to 145 atoms): 193 to 2,922 s each on 16 vCPUs (AMD EPYC, Intel Xeon).", "HSE06 single point without a core hole, in VASP, from a semilocal warm-up, 2 runs (144 to 145 atoms): 608 to 724 s each on 16 vCPUs (AMD EPYC).", "HSE06 single point with a core hole, in VASP, from a semilocal warm-up, 2 runs (144 to 145 atoms): 811 to 949 s each on 16 vCPUs (AMD EPYC).", "PBEsol single points without a core hole and with each, in VASP, from a semilocal warm-up, 2 runs (144 to 145 atoms): 152 to 997 s each on 16 vCPUs (AMD EPYC).", "PBEsol single point without a core hole, in VASP, from a semilocal warm-up (144 atoms): 74 s on 16 vCPUs (Intel Xeon).", "r²SCAN relaxation in VASP, with core levels and a triplet's single point, 2 runs (288 to 289 atoms): 2,656 to 8,427 s each on 32 vCPUs (AMD EPYC).", "r²SCAN relaxation of the perfect cell in VASP, with core levels (288 atoms): 513 s on 32 vCPUs (AMD EPYC).", "r²SCAN single points without a core hole and with each, in VASP, from a semilocal warm-up, 2 runs (288 to 289 atoms): 595 to 1,161 s each on 32 vCPUs (AMD EPYC)."]}